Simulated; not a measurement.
{"formula": "Hf2ZrZn", "space_group": "P4mm", "property": "Bader charges", "method": {"name": "r²SCAN, with Bader's analysis of the density", "program": "our DFT code", "known_error": "In our tests on over 100 crystals, our DFT code's and VASP's mean charges of an element differed by 0.01 e in the median, and by about 0.3 e at most, in perchlorates, where our DFT code's match a calculation with all the electrons."}, "notes": ["Sites are numbered by element in the order of the structure's list, and are given only where an element's atoms differ by 0.05 e or more.", "A Bader charge is not an oxidation state: in a salt it's usually smaller, and in an alloy it also counts how the atoms share the space.", "Our own script averages the atoms' charges, and gives any maximum of the density on a bond between two like atoms of a non-metal or metalloid to those atoms.", "Electrons between the atoms, as in an electride, count as an atom's unless the density has a maximum there.", "The values leave out spin–orbit coupling."], "structure": {"cell": {"a": 3.193, "c": 8.044}, "sites": [["Hf", "1a", 0, 0, 0], ["Hf", "1b", 0.5, 0.5, 0.2655], ["Zr", "1a", 0, 0, 0.5448], ["Zn", "1b", 0.5, 0.5, 0.7765]], "relaxed_in": "r²SCAN", "starting_structure": "a calculated one from the Open Quantum Materials Database"}, "values": {"mean_charges_e": {"Hf": 0.29, "Zr": 0.55, "Zn": -1.13}, "charges_of_unlike_sites_e": {"Hf1": 0.36, "Hf2": 0.21}, "mean_basin_volumes_Å3": {"Hf": 20.8, "Zr": 19.8, "Zn": 20.6}}, "ground_state": {"method": "r²SCAN", "program": "our DFT code", "energy_above_hull_meV_per_atom": 32, "magnetic_order": "none"}, "run_times": {"this_property": ["Our DFT code, r²SCAN single point with Bader charges (4 atoms, 2,560 k-points): 43 s on 4 vCPUs (AMD EPYC)."]}}